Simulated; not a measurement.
{"formula": "Sc6PdZn5", "space_group": "Cmmm", "property": "plasma frequency and Fermi velocity", "method": {"name": "r²SCAN", "program": "The DFT code and BoltzTraP2 26.3.1", "known_error": "In our tests on 28 metals, its plasma frequencies missed the measured ones by 13% in the median and were mostly too high, most of all in the magnets Fe and FeSn, at 1.7 and 2.6 times the measured."}, "notes": ["BoltzTraP2 interpolated the bands from 2800 irreducible k-points. The sums over the Fermi surface are at 300 K, without spin–orbit coupling. The plasma frequency is Drude's, unscreened. All electrons are taken to have one mean free path λ, which isn't calculated. Correlations that make electrons heavier are left out."], "values": {"plasma_frequency_eV": 3.61, "rms_fermi_velocity_1e5_m_per_s": 3.72, "resistivity_times_mean_free_path_1e-16_ohm_m2": 14.7, "lowest_plasma_frequency_eV": 2.97, "highest_plasma_frequency_eV": 4.21, "resistivity_times_mean_free_path_along_best_axis_1e-16_ohm_m2": 11.0, "resistivity_times_mean_free_path_along_worst_axis_1e-16_ohm_m2": 21.6}, "structure": {"cell": {"a": 4.704, "b": 14.088, "c": 6.644}, "sites": [["Sc", "4k", 0, 0, 0.2479], ["Sc", "8n", 0, 0.3345, 0.2492], ["Pd", "2b", 0.5, 0, 0], ["Zn", "2c", 0.5, 0, 0.5], ["Zn", "4i", 0, 0.1697, 0], ["Zn", "4j", 0, 0.1676, 0.5]], "relaxed_in": "r²SCAN", "starting_structure": "a calculated one from the Alexandria database"}, "ground_state": {"method": "r²SCAN", "program": "dft", "energy_above_hull_meV_per_atom": 0, "magnetic_order": "none"}, "notes_on_the_results": {"notes": ["The plasma frequency is 4.21 eV along a, 3.55 along b and 2.97 along c, with a root mean square of 3.61. On their own k-mesh, these sums have 0.66 states per eV and atom at the Fermi level.", "The resistivity times λ is 11.0 × 10⁻¹⁶ Ω m² along a, 14.9 along b and 21.6 along c, with a harmonic mean of 14.7."]}, "run_times": {"this_property": ["r²SCAN single point with band energies, 10 runs (12 atoms, 192 k-points): from 8 s (bands at 171 k-points) to 49 s (bands at 1,400 k-points) on 16 vCPUs (AMD EPYC), summing to 4.0 min.", "BoltzTraP2, band interpolation and Boltzmann transport, 5 runs (12 atoms, 7 bands): from 3 s (70 irreducible k-points) to 61 s (2,800 irreducible k-points) on 4 vCPUs (AMD EPYC), summing to 85 s.", "Together these used 69 vCPU-minutes."]}}